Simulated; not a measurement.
{"formula": "DyCuPb", "space_group": "P6_3mc", "property": "band gap", "method": {"name": "HSE06, without phonons or spin–orbit coupling", "program": "our DFT code", "known_error": "In our tests HSE06 closed several narrow gaps, of up to 0.3 eV, and an optical one of 0.75 eV. A zero can also be false where the real crystal has a lower symmetry."}, "notes": ["The remaining notes are on the crystal's structure and ground state.", "A real form can lie above another if it is made at high pressure or temperature. DFT can also misrank two forms, as r²SCAN puts rutile above anatase, and hcp Co above bcc.", "Dy is calculated as trivalent, with its 4f electrons held in the core, so their moment and levels are left out. Its PAW file is pslibrary's, regenerated with an added f projector that was set by agreement with VASP.", "The ground state's values with spin–orbit coupling are our DFT code's without it, plus the changes that VASP finds in r²SCAN, since our DFT code can't add it with our PAW files that hold 4f electrons in the core."], "values": {"band_gap_eV": 0.0}, "structure": {"cell": {"a": 4.567, "c": 7.367}, "sites": [["Dy", "2a", 0, 0, 0], ["Cu", "2b", "1/3", "2/3", 0.1693], ["Pb", "2b", "1/3", "2/3", 0.7697]], "relaxed_in": "r²SCAN", "starting_structure": "a calculated one from the Materials Project"}, "ground_state": {"method": "r²SCAN", "program": "our DFT code", "energy_above_hull_meV_per_atom": 27, "band_gap_eV": 0.0, "band_gap_with_spin_orbit_eV": 0.0, "magnetic_order_without_4f_moments": "none"}, "notes_on_the_results": {"notes": ["The remaining notes are on the crystal's structure and ground state.", "The crystal lies 27 meV per atom above another structure of this formula, one built by analogy with a form of DyAuPb, in space group F-43m."]}, "run_times": {"this_property": ["Our DFT code, HSE06 single point with band energies (6 atoms, 144 k-points, bands at 1 k-point): 43 s on 16 vCPUs (AMD EPYC)."]}}